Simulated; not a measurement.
{"formula": "Sr2SiS4", "space_group": "P2_1/m", "property": "lattice thermal conductivity", "of": {"temperature_K": 300}, "method": {"name": "harmonic phonons by finite displacements in r²SCAN", "program": "Our DFT code for the forces and phonopy 4.13 for the interpolation, with our own scripts for the force constants and sums", "known_error": "In our tests of r²SCAN, 11 of 136 crystals with a measured structure had an imaginary mode, and in 7 crystals whose lowest mode was at 20i to 73i cm⁻¹, VASP's lay within 9 cm⁻¹ of it."}, "notes": ["The remaining notes are on the crystal's structure and ground state.", "The gap in r²SCAN is typically 20 to 30% too narrow, by our tests."], "caution": "Some of these results are doubtful; see the notes after them.", "structure": {"cell": {"a": 6.602, "b": 6.659, "c": 8.261, "beta": 108.25}, "sites": [["Sr", "2e", 0.216, 0.25, 0.0482], ["Sr", "2e", 0.2751, 0.25, 0.5707], ["Si", "2e", 0.7788, 0.25, 0.2033], ["S", "2e", 0.5827, 0.25, 0.3644], ["S", "2e", 0.6134, 0.25, 0.9382], ["S", "4f", 0.0101, 0.5016, 0.737]], "relaxed_in": "r²SCAN", "starting_structure": "a calculated one from the Materials Project"}, "values": {"conductivity_W_per_m_K": null}, "ground_state": {"method": "r²SCAN", "program": "our DFT code", "energy_above_hull_meV_per_atom": 0, "magnetic_order": "none"}, "notes_on_the_results": {"notes": ["No conductivity was calculated, since the Boltzmann equation needs every phonon to be real.", "There are imaginary modes at 2 of the 8 wavevectors that were calculated. The lowest calculated mode is 31i cm⁻¹ at Γ. It has 68% of its kinetic energy on S and 28% on Sr, and moves the atoms mostly along b. S moves furthest. So the crystal would distort at 0 K, unless zero-point motion prevents it. Heat can make such a structure stable, which harmonic phonons can't show.", "The remaining notes are on the crystal's structure and ground state.", "Learned potentials relaxed some other structures of this formula and put them higher, and DFT didn't calculate them, so one may still be lower."]}, "run_times": {"this_property": ["Our DFT code, r²SCAN single point, 27 runs (14 atoms, 48 k-points): 18 to 29 s each on 4 vCPUs (AMD EPYC), summing to 11 min.", "Our DFT code, r²SCAN single point, 83 runs (28 atoms, 24 k-points): 11 to 25 s each on 16 vCPUs (AMD EPYC), summing to 22 min.", "Our DFT code, r²SCAN DFPT permittivity and Born charges with their ground state (14 atoms, 24 k-points, further k-points of its own for the field's response): 25 s on 16 vCPUs (AMD EPYC).", "phonopy, phonon spectrum and thermal properties from given force constants (14 atoms): 8 s on 4 vCPUs (Intel Xeon).", "phonopy, phonon density of states from given force constants (14 atoms): 3 s on 4 vCPUs (Intel Xeon).", "Together these used 6.7 vCPU-hours."]}}